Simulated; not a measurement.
{"formula": "Gd2CBr", "space_group": "P6_3/mmc", "property": "shifts of the vibrations at Γ with pressure", "method": {"name": "harmonic modes at Γ, from force constants by displacements in r²SCAN, in cells with 2% less and more volume, with the shape and atoms relaxed, in the same magnetic order", "program": "The DFT code, with our own scripts for the modes and their slopes", "known_error": "In our only test on a metal, Sb, the slope was nearly twice the measured one, while in 14 insulators without moments, half of 62 measured slopes, all under 10 cm⁻¹ per GPa, were met within 0.4."}, "notes": ["A Grüneisen parameter is −d ln ν/d ln V, and a slope is that times the frequency over the bulk modulus, both at zero pressure and 0 K.", "Under 50 cm⁻¹ neither a Grüneisen parameter nor a slope counts as a value, since a small error in the forces can change them much.", "In our tests, two codes' Grüneisen parameters differed by up to 0.15 for lines above 170 cm⁻¹, and mostly by up to 0.4 for those from 90 to 150, and none under 90 was compared. For a line near 90 cm⁻¹ that pressure softens fast, they were −5.9 and −4.4.", "In our tests on 20 non-magnetic metals in r²SCAN, 1.5 times the k-points along each axis changed the highest line's Grüneisen parameter by 3% or less in 18, and by 10 and 14% in the other two.", "The k-points can move a metal's low modes far: in our tests a denser mesh raised one by half in one metal, and made a large imaginary one real in another.", "The remaining notes are on the crystal's structure and ground state.", "r²SCAN can choose the wrong magnetic order in a metal."], "caution": "Some of these results are doubtful; see the notes after them.", "structure": {"cell": {"a": 3.733, "c": 14.295}, "sites": [["Gd", "4f", "1/3", "2/3", 0.5899], ["C", "2a", 0, 0, 0], ["Br", "2c", "1/3", "2/3", 0.25]], "relaxed_in": "r²SCAN", "starting_structure": "a calculated one from the Materials Project"}, "values": {"highest_mode_slope_cm-1_per_GPa": 6.0, "highest_mode_gruneisen_parameter": 1.14, "least_gruneisen_parameter_of_modes_from_50_cm-1": 0.69, "modes": [{"frequency_cm-1": 39, "symmetry": "E2u", "allowed_in": "neither Raman nor infrared", "gruneisen_parameter": null, "slope_cm-1_per_GPa": null, "kinetic_energy_and_motion": "Gd 97%"}, {"frequency_cm-1": 71, "symmetry": "B2u", "allowed_in": "neither Raman nor infrared", "gruneisen_parameter": 2.0, "slope_cm-1_per_GPa": 2.0, "kinetic_energy_and_motion": "Gd 97%"}, {"frequency_cm-1": 75, "symmetry": "E2g", "allowed_in": "Raman", "gruneisen_parameter": 2.3, "slope_cm-1_per_GPa": 2.4, "kinetic_energy_and_motion": "Br 87%"}, {"frequency_cm-1": 90, "symmetry": "E1u", "allowed_in": "infrared", "gruneisen_parameter": 3.0, "slope_cm-1_per_GPa": 3.8, "kinetic_energy_and_motion": "Br 80%, Gd 19%"}, {"frequency_cm-1": 107, "symmetry": "E1g", "allowed_in": "Raman", "gruneisen_parameter": 1.3, "slope_cm-1_per_GPa": 1.9, "kinetic_energy_and_motion": "Gd 100%"}, {"frequency_cm-1": 111, "symmetry": "E2g", "allowed_in": "Raman", "gruneisen_parameter": 1.5, "slope_cm-1_per_GPa": 2.4, "kinetic_energy_and_motion": "Gd 87%"}, {"frequency_cm-1": 114, "symmetry": "B1g", "allowed_in": "neither Raman nor infrared", "gruneisen_parameter": 2.1, "slope_cm-1_per_GPa": 3.4, "kinetic_energy_and_motion": "Br 89%"}, {"frequency_cm-1": 129, "symmetry": "A2u", "allowed_in": "infrared", "gruneisen_parameter": 3.3, "slope_cm-1_per_GPa": 5.9, "kinetic_energy_and_motion": "Br 80%, Gd 20%"}, {"frequency_cm-1": 172, "symmetry": "B1g", "allowed_in": "neither Raman nor infrared", "gruneisen_parameter": 1.22, "slope_cm-1_per_GPa": 2.9, "kinetic_energy_and_motion": "Gd 89%"}, {"frequency_cm-1": 177, "symmetry": "A1g", "allowed_in": "Raman", "gruneisen_parameter": 0.69, "slope_cm-1_per_GPa": 1.7, "kinetic_energy_and_motion": "Gd 100%"}, {"frequency_cm-1": 379, "symmetry": "E2u", "allowed_in": "neither Raman nor infrared", "gruneisen_parameter": 1.34, "slope_cm-1_per_GPa": 7.0, "kinetic_energy_and_motion": "C 97%; stretches Gd–C"}, {"frequency_cm-1": 379, "symmetry": "E1u", "allowed_in": "infrared", "gruneisen_parameter": 1.29, "slope_cm-1_per_GPa": 6.7, "kinetic_energy_and_motion": "C 97%; stretches Gd–C"}, {"frequency_cm-1": 380, "symmetry": "B2u", "allowed_in": "neither Raman nor infrared", "gruneisen_parameter": 1.01, "slope_cm-1_per_GPa": 5.3, "kinetic_energy_and_motion": "C 97%; stretches Gd–C"}, {"frequency_cm-1": 385, "symmetry": "A2u", "allowed_in": "infrared", "gruneisen_parameter": 1.14, "slope_cm-1_per_GPa": 6.0, "kinetic_energy_and_motion": "C 97%; stretches Gd–C"}], "bulk_modulus_GPa": 73, "percent_change_of_axes_for_1_percent_of_volume": {"a": 0.31, "c": 0.39}}, "ground_state": {"method": "r²SCAN", "program": "dft", "energy_above_hull_meV_per_atom": 0, "magnetic_order": "ferromagnetic"}, "notes_on_the_results": {"notes": ["If it's really a metal, free electrons largely hide the infrared lines.", "A separate calculation of its harmonic spectrum, by frozen waves, found no imaginary mode at its own wavevectors."]}, "run_times": {"this_property": ["r²SCAN relaxation in a fixed cell, 5 runs (8 atoms, 676 k-points, spin-polarised): from 14 s to 20 s (both of those: 2 steps) on 16 vCPUs, summing to 83 s.", "r²SCAN finite-difference Γ-point phonons with their ground state, 3 runs (8 atoms, 676 k-points, spin-polarised): 5.0 to 7.0 min each on 16 vCPUs (Intel Xeon), summing to 17 min.", "Together these used 4.9 vCPU-hours."]}}